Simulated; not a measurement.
{"material": "amorphous Ge₃₀In₆Se₆₄", "family": "selector and phase-change alloys", "design": {"base": "Se", "second": "Ge", "second_percent": 30, "third": "In", "third_percent": 6, "fourth": null, "fourth_percent": 0}, "nominal_atomic_percent": {"Ge": 30.0, "In": 6.0, "Se": 64.0}, "method": "One cell of this glass, which learned potentials quenched from the melt and DFT then relaxed. One cell's values scatter about the glass's. The melts were cooled under a load, which was chosen to bring six trial glasses near their measured densities. So fast a quench leaves more disorder than a real glass has, and the composition may really crystallise or unmix. VASP then calculated the cells in r²SCAN+rVV10 at one k-point, without spin. A cell counts as relaxed if no force is over 0.15 eV/Å. A learned potential proposes how the ions follow a strain or a field, and directions in which it slides are pinned. That can leave one cell's modulus a fifth too high. The moduli are Voigt's averages, an upper bound. Neighbours are counted within 0.4 Å of the sum of their covalent radii but not across four-membered rings, and their means are over the atoms. The mean bond length averages each kind of bond's median. The formation energy is from the elements' crystals and molecules, whose runs had their own cutoff and k-meshes, with no correction. The electrons' responses are plain r²SCAN's. The spectrum is of independent electrons on a finer mesh, with the empty bands raised by HSE06's shift. Tauc's line is fitted where α is 100,000 to 400,000 per cm. The index is at 1550 nm, from that spectrum alone. The index leaves out the defects' absorption, below the Tauc gap or under 0.25 eV in r²SCAN. A nearly gapless cell's index can be a fifth from the others'.", "check_against_measurements": {"summary": "Against measurements on chalcogenide films and glasses, this method's mean error, and its root-mean-square error in a change, were: density 3% low and 4% (32 cases, and 1 with no value); Young's modulus 14% low and 20% (32 cases); index 7% high and 11% (18 cases); dielectric constant κ 4% high and 24% (8 cases, and 2 with no value); Tauc gap 22% low and 29% (27 cases). Over amorphous materials of all sorts, they were 1% high and 2% for 50 bond lengths, and 1% high and 13% for 53 coordination numbers. Between like materials the Tauc gap did no better than predicting no change. There were too few cases to judge dielectric constant κ. No formation energy or thermal conductivity was compared.", "properties": {"density": {"bar": "met", "least_change_taken_as_resolved": "10%"}, "Young's modulus": {"bar": "missed, with an error in a change of 20%, against a bar of 13% and 44% for predicting no change", "least_change_taken_as_resolved": "22%"}, "refractive index": {"bar": "missed, with an error in a change of 11%, against a bar of 3.5% and 22% for predicting no change", "least_change_taken_as_resolved": "13%"}, "mean bond length": {"bar": "missed, with an error in a change of 2.7% among films, against a bar of 2% and 22% for predicting no change", "least_change_taken_as_resolved": "4%"}, "mean coordination number": {"bar": "missed, with an error in a change of 13% (15% among films), against a bar of 10% and 69% for predicting no change", "least_change_taken_as_resolved": "17%"}}, "failed": {"Tauc gap, between like materials": "an error in a change of 29%, against a bar of 9% and 24% for predicting no change"}}, "atoms_in_the_cell": {"Ge": 30, "In": 6, "Se": 64}, "density_g_per_cm3": 4.381, "youngs_modulus_gpa": 18.674, "mean_coordination": 2.78, "mean_bond_length_angstrom": 2.436, "formation_energy_ev_per_atom": -0.241, "static_dielectric_constant": 9.805, "refractive_index": 2.575, "tauc_gap_ev": 1.447, "bulk_modulus_gpa": 14.058, "shear_modulus_gpa": 7.302, "electronic_dielectric_constant": 6.504, "hse06_gap_between_levels_at_gamma_ev": 0.94, "failures": [], "structure_from_the_learned_potential": {"cubic_cell_side_angstrom": 14.326, "positions_angstrom": {"Ge": [[13.659, 12.403, 9.379], [13.34, 13.268, 2.833], [4.085, 3.537, 5.382], [5.047, 0.829, 2.634], [5.911, 8.724, 0.995], [4.639, 1.814, 8.591], [12.702, 9.303, 13.666], [6.971, 2.523, 0.213], [6.047, 14.002, 5.858], [1.072, 6.099, 5.184], [8.262, 10.812, 10.308], [10.193, 4.401, 10.505], [13.52, 2.691, 4.568], [1.592, 0.829, 1.571], [3.154, 4.842, 10.26], [3.843, 11.693, 1.155], [6.667, 4.03, 10.816], [1.533, 0.625, 10.418], [13.615, 6.972, 2.205], [10.476, 4.421, 4.482], [1.589, 10.661, 8.468], [6.732, 13.311, 9.319], [2.643, 7.254, 7.466], [2.314, 8.537, 0.253], [11.717, 0.972, 10.611], [11.653, 4.133, 7.235], [0.618, 3.125, 12.411], [9.883, 2.267, 13.265], [13.984, 5.891, 14.123], [9.162, 9.075, 13.291]], "In": [[7.564, 10.857, 5.129], [6.565, 5.337, 2.993], [9.384, 8.034, 4.407], [11.083, 11.365, 4.258], [1.862, 11.306, 12.074], [9.838, 9.771, 7.282]], "Se": [[3.256, 10.562, 10.081], [4.383, 8.442, 13.444], [6.105, 11.062, 1.494], [13.277, 2.401, 6.925], [1.124, 5.29, 11.472], [7.618, 2.141, 12.182], [13.709, 11.537, 4.339], [13.724, 2.301, 10.389], [7.346, 9.259, 11.802], [3.833, 2.783, 2.979], [11.118, 7.77, 12.712], [2.456, 9.476, 6.634], [3.451, 6.422, 5.391], [5.246, 11.826, 5.578], [6.38, 3.436, 8.563], [0.009, 13.101, 11.565], [0.393, 0.695, 3.982], [8.23, 5.757, 10.466], [11.261, 0.405, 12.869], [3.653, 12.61, 13.346], [9.347, 5.865, 2.948], [2.293, 1.555, 12.641], [13.706, 10.046, 9.234], [0.254, 8.033, 4.145], [4.78, 0.096, 10.212], [9.898, 2.193, 9.615], [0.566, 6.108, 7.527], [3.339, 13.437, 2.824], [3.935, 6.922, 9.406], [11.546, 8.899, 5.568], [12.146, 5.707, 5.541], [8.921, 10.189, 2.996], [6.477, 4.167, 5.226], [9.109, 2.033, 1.151], [7.056, 0.395, 3.828], [11.573, 2.749, 3.214], [4.063, 0.89, 6.437], [11.84, 5.47, 9.217], [5.549, 0.667, 0.329], [11.051, 13.461, 2.584], [13.976, 3.464, 0.197], [12.914, 9.253, 1.652], [8.278, 13.076, 11.087], [8.002, 7.688, 0.477], [0.899, 4.191, 3.808], [11.611, 13.524, 9.028], [0.686, 8.977, 12.729], [7.679, 8.473, 6.37], [2.234, 10.148, 1.97], [2.59, 3.051, 8.779], [4.708, 4.509, 12.025], [7.603, 0.277, 7.535], [6.231, 4.677, 0.5], [9.567, 12.191, 6.264], [10.879, 4.332, 12.778], [5.303, 7.643, 2.981], [10.337, 9.881, 9.741], [1.757, 6.412, 1.108], [6.567, 11.036, 8.66], [0.13, 13.335, 0.775], [11.893, 11.434, 12.973], [9.94, 11.119, 14.251], [9.472, 3.552, 6.458], [1.02, 12.891, 7.792]]}}, "structure_relaxed_by_dft": {"cubic_cell_side_angstrom": 14.427, "positions_angstrom": {"Ge": [[13.866, 12.44, 9.491], [13.413, 13.292, 2.875], [4.131, 3.631, 5.502], [5.123, 0.874, 2.716], [6.048, 8.868, 1.002], [4.656, 1.834, 8.683], [12.884, 9.419, 13.692], [7.018, 2.647, 0.146], [6.101, 14.179, 5.972], [0.934, 6.028, 5.065], [8.416, 10.985, 10.459], [10.162, 4.265, 10.725], [13.494, 2.634, 4.541], [1.653, 0.712, 1.615], [3.071, 4.947, 10.285], [3.917, 11.808, 1.19], [6.521, 4.149, 11.0], [1.56, 0.678, 10.464], [13.685, 7.098, 2.025], [10.479, 4.39, 4.54], [1.669, 10.632, 8.525], [6.844, 13.46, 9.399], [2.577, 7.221, 7.313], [2.416, 8.619, 0.27], [11.956, 0.899, 10.863], [11.624, 4.042, 7.33], [0.559, 3.202, 12.38], [9.858, 1.879, 13.149], [14.221, 6.0, 14.086], [9.353, 9.131, 13.388]], "In": [[7.619, 10.975, 5.205], [6.603, 5.407, 2.982], [9.441, 8.081, 4.535], [11.128, 11.438, 4.3], [2.069, 11.337, 12.105], [9.921, 9.926, 7.4]], "Se": [[3.402, 10.499, 10.089], [4.489, 8.616, 13.556], [6.202, 11.213, 1.494], [13.291, 2.338, 6.903], [0.979, 5.389, 11.388], [7.146, 2.205, 12.177], [13.742, 11.592, 4.426], [13.874, 2.294, 10.357], [7.517, 9.377, 11.916], [3.775, 2.733, 3.17], [11.3, 7.771, 12.894], [2.372, 9.476, 6.591], [3.32, 6.446, 5.169], [5.308, 11.986, 5.765], [6.316, 3.515, 8.719], [0.173, 13.112, 11.662], [0.338, 0.66, 3.972], [8.235, 5.698, 10.461], [11.997, 0.491, 13.141], [3.613, 12.813, 13.525], [9.385, 5.9, 3.029], [2.291, 1.689, 12.642], [13.893, 10.066, 9.348], [0.077, 7.978, 4.088], [4.759, 14.4, 10.16], [10.009, 2.004, 9.905], [0.535, 6.007, 7.419], [3.436, 13.51, 2.907], [3.868, 6.928, 9.245], [11.613, 8.956, 5.697], [12.124, 5.666, 5.655], [8.986, 10.233, 3.066], [6.485, 4.32, 5.28], [9.082, 2.084, 1.115], [7.121, 0.461, 3.946], [11.533, 2.74, 3.199], [4.119, 1.026, 6.47], [11.796, 5.317, 9.33], [5.525, 0.803, 0.409], [11.144, 13.521, 2.57], [14.066, 3.597, 0.076], [13.12, 9.413, 1.592], [8.358, 13.263, 11.215], [8.131, 7.797, 0.502], [0.749, 4.137, 3.698], [11.871, 13.635, 9.152], [0.807, 9.064, 12.812], [7.742, 8.599, 6.499], [2.342, 10.217, 2.009], [2.572, 3.026, 8.928], [4.567, 4.959, 12.086], [7.674, 0.382, 7.636], [6.082, 4.739, 0.538], [9.633, 12.335, 6.309], [10.709, 4.248, 12.964], [5.423, 7.777, 2.983], [10.5, 10.075, 9.871], [1.877, 6.46, 1.049], [6.763, 11.171, 8.755], [0.199, 13.298, 0.863], [12.081, 11.551, 13.042], [10.149, 11.189, 14.34], [9.447, 3.491, 6.497], [1.124, 12.87, 7.864]]}}, "run_times": ["melt and quench on a learned NEP in LAMMPS, and an anneal on PET-MAD-S 1.6, 6 runs (100 atoms): 1,178 to 1,705 s each on 4 vCPUs (AMD EPYC).", "r²SCAN+rVV10 relaxation in VASP, 6 runs (100 atoms): 537 to 2,840 s each on 16 vCPUs (AMD EPYC).", "r²SCAN response to a field in VASP, 4 runs (100 atoms): 1,456 to 2,818 s each on 16 vCPUs (AMD EPYC).", "r²SCAN+rVV10 force constants in VASP, 4 runs (100 atoms): 499 to 1,047 s each on 16 vCPUs (AMD EPYC).", "r²SCAN+rVV10 elastic constants in VASP, 6 runs (100 atoms): 752 to 1,361 s each on 16 vCPUs (AMD EPYC).", "HSE06 levels in VASP, 4 runs (100 atoms): 189 to 285 s each on 16 vCPUs (AMD EPYC, Intel Xeon).", "r²SCAN optical spectrum in VASP, 4 runs (100 atoms): 496 to 849 s each on 16 vCPUs (AMD EPYC)."]}